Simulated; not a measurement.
{"formula": "Li8Pb3", "space_group": "R-3m", "property": "phonon-limited electrical resistivity", "method": {"name": "Harmonic phonons and their coupling to the electrons by linear response in r²SCAN, without spin–orbit coupling, and then the Boltzmann equation, whose result our own script scales to the converged plasma energy", "program": "dft", "known_error": "In our tests it gave 0.35 to 1.6 times the measured resistivities of 37 compounds, and typically 0.85 times."}, "notes": ["The mesh of phonons stands for a supercell 15 Å wide. The electrons' smearing of 0.4 eV, with which the phonons were calculated, can hide a weak charge-density wave. For the sums over the Fermi surface, the phonons and their coupling were interpolated onto a much denser mesh.", "The resistivity that is given without an axis is the inverse of the conductivity's mean over directions, the mean free path is a mean too, and the plasma energy a root mean square.", "The wire is a square one along the best of three directions at right angles, whose walls scatter every electron diffusely. Wires in other directions may differ: in our two tests on cubic metals, they gave up to 7% more in NiAl, and about twice as much in ReO₃.", "Spin–orbit coupling is left out, which may matter with Pb.", "In our tests on 20 superconductors, λ in r²SCAN was typically 1.5 times the value inferred from experiment."], "caution": "Some of these results are doubtful; see the notes after them.", "structure": {"cell": {"a": 4.742, "c": 32.027}, "sites": [["Li", "6c", 0, 0, 0.0883], ["Li", "6c", 0, 0, 0.1787], ["Li", "6c", 0, 0, 0.273], ["Li", "6c", 0, 0, 0.362], ["Pb", "3a", 0, 0, 0], ["Pb", "6c", 0, 0, 0.4528]], "relaxed_in": "r²SCAN", "starting_structure": "a measured one from the Crystallography Open Database"}, "values": {"resistivity_300K_microohm_cm": 22, "resistivity_by_axis_300K_microohm_cm": {"a": 18, "c": 51}, "resistivity_rise_300K_percent_per_K": 0.37, "resistivity_77K_microohm_cm": 3.8, "resistivity_of_8nm_wire_along_best_of_three_axes_300K_microohm_cm": 39, "current_weighted_mean_free_path_300K_nm": 12, "drude_lifetime_300K_fs": 14, "electronic_thermal_conductivity_by_wiedemann_franz_300K_W_per_m_K": 33, "plasma_energy_eV": 4.0, "plasma_energy_by_axis_eV": {"a": 4.5, "c": 2.7}, "root_mean_square_fermi_speed_1e6_m_per_s": 0.79, "states_of_both_spins_at_fermi_level_per_eV_per_atom": 0.18, "electron_phonon_coupling_lambda": 0.31, "transport_electron_phonon_coupling": 0.31, "phonon_energy_below_which_half_of_the_transport_coupling_lies_meV": 7.8, "phonon_energy_below_which_half_of_the_resistivity_at_77K_lies_meV": 6.3}, "ground_state": {"method": "r²SCAN", "program": "dft", "energy_above_hull_meV_per_atom": 0, "magnetic_order": "none"}, "notes_on_the_results": {"notes": ["In μΩ cm, the resistivity is 1207 times the transport coupling, λ_tr, over the square of the plasma energy in eV, times 0.94 for how fully 300 K excites the phonons, and times 1.01 for the rest: the current favours the states that scatter least, and the bands change within kT of the Fermi level. The rise with temperature and the value at 77 K are by Ziman's formula, which at 77 K lay 10 to 80% above the full Boltzmann equation in our tests.", "The mean free path isn't scaled to the converged plasma energy, and its convergence with the mesh for the Fermi surface wasn't checked. With an eighth of the points on the mesh for the Fermi surface, the resistivity comes out within 1%, and the wire's differs by under 1%. The full mesh's density of states is within 3% of the converged one. The phonons' own mesh wasn't refined. At q = (0, 0, 1.5) and q = (0.5, 0, 0.5) in the reciprocal axes of the cell that is given, where a distortion would double the primitive cell, the phonons are merely interpolated, so an instability there could be missed."]}, "run_times": {"this_property": ["r²SCAN single point, 2 runs (11 atoms): 5 s (50 k-points) and 10 s (512 k-points) on 4 vCPUs (AMD EPYC).", "r²SCAN relaxation (11 atoms, 242 k-points, 4 steps): 5 s on 16 vCPUs (AMD EPYC).", "r²SCAN DFPT electron–phonon coupling with its ground state, Boltzmann resistivity and Eliashberg equations (11 atoms, 128 k-points, 16-point q-mesh, 3,456-point fine k- and q-mesh): 9.7 min on 60 vCPUs (Intel Xeon).", "Together these used 9.7 vCPU-hours."]}}